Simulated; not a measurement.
{"formula": "Cs2RbHgH5", "space_group": "I4/mcm", "property": "band gap", "method": {"name": "HSE06, without phonons or spin–orbit coupling, but for the values that name the coupling", "program": "dft", "known_error": "In our tests on 150 semiconductors to which it gave 1 to 4 eV, HSE06 missed the measured gap by 0.3 eV on average, and was up to about 1 eV too narrow in ionic ones."}, "notes": ["The change that spin–orbit coupling makes to the gap is from HSE06 made self-consistent with it."], "values": {"band_gap_eV": 3.58, "gap_type": "direct", "valence_top_at": "Γ", "conduction_bottom_at": "Γ", "least_direct_gap_eV": 3.58, "band_gap_with_spin_orbit_eV": 3.58, "least_direct_gap_with_spin_orbit_eV": 3.58}, "structure": {"cell": {"a": 8.306, "c": 12.519}, "sites": [["Cs", "8h", 0.1803, 0.6803, 0], ["Rb", "4a", 0, 0, 0.25], ["Hg", "4b", 0, 0.5, 0.25], ["H", "4c", 0, 0, 0], ["H", "16l", 0.1237, 0.6237, 0.3349]], "relaxed_in": "r²SCAN", "starting_structure": "a calculated one from the Alexandria database"}, "ground_state": {"method": "r²SCAN", "program": "dft", "energy_above_hull_meV_per_atom": 15, "band_gap_eV": 3.05, "band_gap_with_spin_orbit_eV": 3.06, "magnetic_order": "none"}, "run_times": {"this_property": ["HSE06 single point, 2 runs (18 atoms): 8 s (2×2×2 k-mesh) and 25 s (16 k-points) on 16 vCPUs (Intel Xeon).", "HSE06+SOC single point (18 atoms, 2×2×2 k-mesh): 41 s on 16 vCPUs (Intel Xeon).", "Together these used 20 vCPU-minutes."]}}